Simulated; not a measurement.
{"formula": "LaCu4In", "space_group": "F-43m", "property": "band gap under pressure", "method": {"name": "r²SCAN, from cells of slightly less and more volume with the shape and atoms relaxed, at 0 K", "program": "dft", "known_error": "In our tests of r²SCAN on nine mostly stiff crystals without moments, the gap's dE/d ln V was on average 1.0 eV from the measured one and its dE/dP 7 meV per GPa, though a soft crystal's error per GPa can be many times that."}, "notes": ["The remaining notes are on the crystal's structure and ground state.", "In an intermetallic compound, boride, carbide or silicide of a transition metal, the gap in r²SCAN can be too wide as well as too narrow."], "caution": "Some of these results are doubtful; see the notes after them.", "structure": {"cell": {"a": 7.363}, "sites": [["La", "4a", 0, 0, 0], ["Cu", "16e", 0.6234, 0.6234, 0.6234], ["In", "4c", 0.25, 0.25, 0.25]], "relaxed_in": "r²SCAN", "starting_structure": "a calculated one from the Open Quantum Materials Database"}, "values": {"gap_slope_with_pressure_meV_per_GPa": -11.6, "gap_slope_with_log_volume_eV": 1.16, "least_direct_gap_slope_with_log_volume_eV": -0.96, "hydrostatic_bulk_modulus_GPa": 100}, "ground_state": {"method": "r²SCAN", "program": "dft", "energy_above_hull_meV_per_atom": 38, "band_gap_eV": 0.13, "magnetic_order": "none"}, "notes_on_the_results": {"notes": ["With 1% less and more volume (steps of 0.01 in ln V), and the shape and atoms relaxed, the pressure changes by +1.03 and −0.98 GPa, which is a bulk modulus of 100 GPa.", "The r²SCAN gap changes by −12 meV when squeezed and by +12 meV when stretched, so dE/d ln V is 1.16 eV and dE/dP is −11.6 meV per GPa.", "The least direct gap changes by +10 meV when squeezed and by −10 meV when stretched, so its dE/d ln V is −0.96 eV and its dE/dP is 9.5 meV per GPa.", "A slope of under 1 eV in the volume is within the method's error, so even its sign is unsure.", "The remaining notes are on the crystal's structure and ground state.", "Learned potentials relaxed some other structures of this formula and put them higher, and DFT didn't calculate them, so one may still be lower."]}, "run_times": {"this_property": ["r²SCAN relaxation in a fixed cell, 3 runs (6 atoms, 7×7×7 k-mesh, 1 step): 7 to 10 s each on 4 vCPUs (Intel Xeon), summing to 25 s.", "r²SCAN single point with band energies, 2 runs (6 atoms, 6×6×6 k-mesh): 14 s (bands at 70 k-points) and 20 s (bands at 52 k-points) on 4 vCPUs (Intel Xeon).", "Together these used 3.9 vCPU-minutes."]}}